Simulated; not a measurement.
{"series": "CCHCHCHCH(C)O*, on the clean faces of conductors", "what_changes": "the face", "about": "These values are gathered from the members' own records, and the series may have further members that aren't given here. A pair of members is compared in the methods that have both. The methods disagree on it if two put it in opposite orders, each by more than any stated margin, and it's otherwise too close to tell if one is within that margin. Signs are counted likewise. A percentage is null where the mean size is within the margin. Agreement between methods doesn't show that they're right.", "quantities": [{"quantity": "the energy of 6 CH4(g) + H2O(g) → CCHCHCHCH(C)O* + 11 H2(g), in eV", "methods_and_checks": ["Plane-wave PAW DFT. rev-vdW-DF2 made the structures and vibrations, from starts that learned potentials proposed, and r²SCAN+rVV10, optB88-vdW and RPBE are single points on those structures. optB88-vdW is close kin to rev-vdW-DF2, so their agreement shows little, and RPBE has no dispersion, so it binds large fragments too weakly. A star marks what is adsorbed. Each fragment is alone in its cell on a clean face, where a film that grows is crowded and rough. Energies are electronic, with no zero-point energy unless they say so. Against 9 binding energies of H, O and small molecules on Ru, Rh and Ir, derived from measurements, the mean absolute error was 0.33 eV (29% of the mean size) in rev-vdW-DF2, 0.49 (43%) in r²SCAN+rVV10, 0.33 (29%) in optB88-vdW and 0.29 (25%) in RPBE. In rev-vdW-DF2, all of them were too strong. RPBE's error is mostly that of NH₃ and two alkanes, which it binds too weakly or not at all. In rev-vdW-DF2, 7 differences between them of over 0.2 eV (0.61 on average) were 25% off, and 100% had the right sign. So rev-vdW-DF2 missed our pass mark (0.2 eV and 25%, with differences under 50% off and 85% right in sign). Trends between faces are barely tested. No measured case had a halogen, a precursor or a large ligand, or was on Mo or a compound."], "members": [{"member": "Ru(10-11)", "rev-vdW-DF2": 5.23, "r²SCAN+rVV10": 5.87, "optB88-vdW": 5.45, "RPBE": 7.82}, {"member": "Ru(10-15)", "rev-vdW-DF2": 4.85, "r²SCAN+rVV10": 5.47, "optB88-vdW": 5.0, "RPBE": 7.52}], "agreement": {"margin": 0.05, "all methods but RPBE": {"on_each_member's_sign": {"agree": 2, "disagree": 0}, "on_each_pair's_order": {"agree": 1, "disagree": 0}}, "all methods": {"on_each_member's_sign": {"agree": 2, "disagree": 0}, "on_each_pair's_order": {"agree": 1, "disagree": 0}}, "r²SCAN+rVV10 against rev-vdW-DF2": {"on_each_member's_sign": {"agree": 2, "disagree": 0}, "on_each_pair's_order": {"agree": 1, "disagree": 0}, "mean_difference": 0.63, "mean_absolute_difference_as_percent_of_the_mean_size": 12.5, "mean_absolute_difference_in_changes_between_members_as_percent_of_their_mean_size": 5.3}, "optB88-vdW against rev-vdW-DF2": {"on_each_member's_sign": {"agree": 2, "disagree": 0}, "on_each_pair's_order": {"agree": 1, "disagree": 0}, "mean_difference": 0.185, "mean_absolute_difference_as_percent_of_the_mean_size": 3.7, "mean_absolute_difference_in_changes_between_members_as_percent_of_their_mean_size": 18.4}, "RPBE against rev-vdW-DF2": {"on_each_member's_sign": {"agree": 2, "disagree": 0}, "on_each_pair's_order": {"agree": 1, "disagree": 0}, "mean_difference": 2.63, "mean_absolute_difference_as_percent_of_the_mean_size": 52.2, "mean_absolute_difference_in_changes_between_members_as_percent_of_their_mean_size": 21.1}}}]}